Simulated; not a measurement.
{"formula": "SrVO3", "space_group": "I4/mcm", "property": "effective masses", "method": {"name": "r²SCAN+U without spin–orbit coupling or phonons, as the bare bands' conductivity masses, averaged over each edge's carriers at 300 K", "program": "The DFT code and BoltzTraP2 26.3.1", "known_error": "Our tests don't cover masses that fail their checks, or that are from a gap under 0.1 eV."}, "notes": ["Values are capped at 50 mₑ. A heavier mass is only rough, and the interpolation's noise can make it far too light.", "These masses can depend strongly on the U, and with the same U two codes differed by a quarter in one of our tests. Real carriers in such a crystal may hop as small polarons, which are left out.", "The remaining notes are on the crystal's structure and ground state.", "r²SCAN+U can choose the wrong magnetic order, or give one to a crystal that really has none.", "A U can give moments to a compound with one d electron that really has none, as it does the metal SrVO₃, and VO₂, whose ions really pair.", "With a U, an order of the d orbitals can distort a crystal far more than it really does."], "caution": "Some of these results are doubtful; see the notes after them.", "structure": {"cell": {"a": 5.403, "c": 7.871}, "sites": [["Sr", "4a", 0, 0, 0.25], ["V", "4d", 0, 0.5, 0], ["O", "4b", 0, 0.5, 0.25], ["O", "8h", 0.2416, 0.7416, 0]], "relaxed_in": "r²SCAN+U (U = 1 eV on V)", "starting_structure": "a calculated one from the Open Quantum Materials Database"}, "values": {"electron_mass_mₑ": null, "hole_mass_mₑ": null}, "ground_state": {"method": "r²SCAN+U", "program": "dft", "energy_above_hull_meV_per_atom": 0, "magnetic_order": "antiferromagnetic"}, "notes_on_the_results": {"notes": ["Carrier masses, by BoltzTraP2 on the DFT code's bands in r²SCAN+U without spin–orbit coupling, whose gap is 0.09 eV. They are averaged over the carriers in all of a band edge's valleys at 300 K, with one relaxation time. The figures in these notes are only a guide, and aren't given as values.", "Electrons: 0.51 mₑ in the ab plane and 53000 along c, with a harmonic mean of 0.76. Their density-of-states mass, with all bands and valleys, is 1.92 mₑ. At the edge's own wavevector, the next band of its spin lies 0.73 eV higher. Among the states within 0.1 eV of the edge, that vertical distance falls to about 0.72 eV.", "Holes: 2.09 mₑ in the ab plane and 5.84 along c, with a harmonic mean of 2.66. Their density-of-states mass, with all bands and valleys, is 12.6 mₑ. At the edge's own wavevector, the next band of its spin lies 0.05 eV lower. Among the states within 0.1 eV of the edge, that vertical distance falls to zero.", "The magnetic cell is twice as large as the crystal's primitive cell. That folds the bands, so the next band can be the same one, brought from another wavevector.", "With a gap under 0.1 eV the masses are unsure, since a slight error in the levels could close it, or change a light mass greatly.", "The remaining notes are on the crystal's structure and ground state.", "The crystal's relaxation began in space group C2/m with 10 atoms in the primitive cell, and ended within 0.03 Å of the higher symmetry of space group I4/mcm."]}, "run_times": {"this_property": ["r²SCAN+U single point with band energies, 7 runs (20 atoms, 450 k-points, spin-polarised): from 51 s (bands at 2 k-points) to 1.7 min (bands at 320 k-points) on 16 vCPUs (AMD EPYC), summing to 9.4 min.", "BoltzTraP2, band interpolation and Boltzmann transport (20 atoms, 6 bands, 742 irreducible k-points): 27 s on 4 vCPUs (Intel Xeon).", "Together these used 2.5 vCPU-hours."]}}